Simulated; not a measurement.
{"formula": "Ba5TeSe4", "space_group": "Immm", "property": "surface energy and band edges", "of": {"face": "(0 1 0)", "termination": "Ba5TeSe4, with Ba5TeSe4 at 3.35 Å beneath it as cut"}, "method": {"name": "r²SCAN+rVV10 on a slab, with HSE06 for the band edges that are marked so", "program": "dft", "known_error": "In our tests on ten faces, ionisation energies were on average 0.4 eV off in HSE06 and 0.8 in r²SCAN, and up to 1.1 and 1.7 too low (MgO), and seven faces' affinities 0.3 and 0.4 eV off on average, and up to 0.9 and 1.2; the surface energy is untested."}, "notes": ["The band edges are the crystal's own, and leave out the face's states in the gap.", "The cut breaks 7.2 Ba–Se (3.36 Å) and 1.8 Ba–Te (3.35 Å) bonds per nm², for the two new faces together.", "The slab is bare and stoichiometric. A learned potential (PET-OMat) chose its cut and starting positions, from which r²SCAN+rVV10 relaxed it, with its middle held. A reconstruction may have been missed.", "The remaining notes are on the crystal's structure and ground state.", "The gap in r²SCAN+rVV10 is typically 20 to 30% too narrow, by our tests.", "With spin–orbit coupling a gap in r²SCAN+rVV10 is usually too narrow, so it needn't be nearer the real one than the gap without."], "values": {"surface_energy_J_per_m2": 0.41, "ionisation_energy_eV": 4.53, "electron_affinity_eV": 2.42, "ionisation_energy_hse06_eV": 4.76, "electron_affinity_hse06_eV": 2.21, "gap_at_face_eV": 1.87, "filled_surface_states_above_valence_top_eV": 0.23, "tensile_surface_stress_averaged_over_directions_N_per_m": 0.6, "outer_atoms_move_out_from_slab_middle_A": {"Ba": {"least": -0.13, "greatest": 0.04}, "Se": -0.09, "Te": 0.19}}, "structure": {"cell": {"a": 4.723, "b": 6.708, "c": 23.667}, "sites": [["Ba", "2a", 0, 0, 0], ["Ba", "4i", 0, 0, 0.1987], ["Ba", "4i", 0, 0, 0.3934], ["Te", "2d", 0.5, 0, 0.5], ["Se", "4j", 0.5, 0, 0.1009], ["Se", "4j", 0.5, 0, 0.2971]], "relaxed_in": "r²SCAN+rVV10", "starting_structure": "a calculated one from the Alexandria database", "slab": {"atoms": 60, "thickness_A": 20.1, "surface_cell": {"a": 4.72, "b": 23.67, "gamma": 90.0}}}, "ground_state": {"method": "r²SCAN+rVV10", "program": "dft", "energy_above_hull_meV_per_atom": 14, "magnetic_order": "none"}, "notes_on_the_results": {"notes": ["The values leave out spin–orbit coupling, which takes the crystal's gap from 2.10 to 1.92 eV, and can move both band edges."]}, "run_times": {"this_property": ["The learned potential PET-OMat, first guess at the structure, which DFT may not use (10 atoms): 9 s on 4 vCPUs (AMD EPYC).", "The learned potential PET-OMat, screening and relaxations of candidate slabs, 3 runs (at most 128 atoms): from 32 s (1 face) to 4.7 min (14 faces) on 16 vCPUs, summing to 5.7 min.", "r²SCAN+rVV10 relaxation in a fixed cell, 6 runs (cell with vacuum, 4 steps): from 14 s (20 atoms, 6 k-points) to 41 s (60 atoms, 4 k-points) on 16 vCPUs (AMD EPYC), summing to 2.7 min.", "r²SCAN+rVV10 single point, 7 runs: from 8 s (20 atoms, 3×3×3 k-mesh) to 52 s (60 atoms, 9 k-points, cell with vacuum) on 16 vCPUs (AMD EPYC), summing to 2.7 min.", "r²SCAN+rVV10 single point, 5 runs: from 14 s (10 atoms, 40 k-points) to 39 s (40 atoms, 2 k-points, cell with vacuum) on 4 vCPUs (AMD EPYC), summing to 2.3 min.", "r²SCAN+rVV10 single point with band energies, 3 runs (cell with vacuum): from 40 s (40 atoms, 9 k-points, bands at 14 k-points) to 1.8 min (60 atoms, 5 k-points, bands at 13 k-points) on 16 vCPUs (AMD EPYC), summing to 4.2 min.", "r²SCAN+rVV10 single point with band energies (10 atoms, 25 k-points, bands at 1 k-point): 9 s on 4 vCPUs (AMD EPYC).", "HSE06 single point with band energies (10 atoms, 25 k-points, bands at 5 k-points): 16 s on 16 vCPUs (AMD EPYC).", "HSE06 single point, 3 runs (cell with vacuum): from 32 s (20 atoms, 4 k-points) to 2.1 min (40 atoms, 3 k-points) on 16 vCPUs (AMD EPYC), summing to 3.9 min.", "Together these used 5.4 vCPU-hours.", "These runs were for 3 cuts of its faces together."]}}